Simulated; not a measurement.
{"material": "amorphous SiO₂/largely crystalline HfO₂ with an oxide layer of 50% Ba and 50% Dy", "family": "dipole layers between amorphous silica and largely crystalline hafnia", "design": {"dopant": "Dy", "codopant": "Ba", "share": 50}, "added_cations_1e14_per_cm2": {"Ba": 3.63, "Dy": 3.63}, "method": "Learned potentials made this structure. NEP89 quenched the two films, and PET-MAD relaxed them, and then, with every mass set to 25 u, melted the middle of the stack at 5000 K, held it at 3200 K for 4.5 ps, cooled it to 1400 K in 9 ps and then to 100 K, and relaxed it. r²SCAN in our DFT code at 500 eV (PAW, Γ point, dipole correction) then relaxed it for up to 12 steps, towards 0.12 eV/Å. Atoms tagged 0 stayed where the potentials put them, and those tagged 2 moved as one body. The undoped stacks' and crystalline oxides' values were calculated beforehand in our DFT code, with the same PAW files. A threshold shift is the vacuum step of a blank, which is the same stack with a layer of HfO₂, less this stack's. The learned potential is poor for open 4f shells, so it melted Y in place of Dy, and only the DFT relaxation tells the two apart. There Dy is trivalent, with its 4f electrons held in the core, so their levels are left out of the gap.", "check_against_measurements": "This method missed its check: for six elements, differences between mean shifts were 0.32 V off, where 0.25 was allowed and predicting no change gives 0.44. That supports a large change's direction, and not its size. The other quantities are unchecked. No measured shift was compared for Ba. Measured with Dy alone, in other stacks: about −0.25 V from a 1 nm cap, of which an unknown share reached the interface (Van Elshocht et al., Journal of Vacuum Science and Technology B 27, 209, 2009).", "limits": "There is no silicon channel, gate metal or fixed charge, and the layer was put at the interface by hand. The potentials have no explicit long-range electrostatics. PET-MAD's energies favour large dipoles more than r²SCAN's do, so it probably exaggerates differences between layers. The slab's free faces can set its gap. The melt's height is fixed by an assumed volume for each oxide, which the added thickness mostly repeats.", "note": "This is one small glass. Its step scatters from glass to glass by 0.6 to 1.2 V, depending on the layer, so only the mean of many is a prediction. A state's shares are as our DFT code divides it among the atoms, and another division would give other shares.", "caution": "Some of these results are doubtful; see the notes after them.", "zero_of_the_shifts": "The blank only adds HfO₂ to HfO₂, which should shift nothing, yet its vacuum step lies 0.26 ± 0.05 V from that of the stack with no layer, for an unknown cause. So the zero of these shifts is unsure by about that much, and those from the blank were mostly more negative than the measured ones.", "threshold_shift_of_all_cells_V": {"mean": -0.98, "standard_error": 0.08, "cells": 128, "mean_from_the_stack_with_no_layer": -0.715}, "r2SCAN": {"vacuum_step_hafnia_less_silica_eV": 1.461, "slab_gap_eV": 2.732, "highest_filled_state_shares": {"Si": 0.0, "O": 0.93, "Hf": 0.02, "Dy": 0.03, "Ba": 0.01}, "lowest_empty_state_shares": {"Si": 0.23, "O": 0.69, "Hf": 0.0, "Dy": 0.02, "Ba": 0.06}, "threshold_shift_V": -2.987, "largest_force_left_eV_per_angstrom": 0.31, "dopants": {"Ba": {"effective_coordination_number": 5.76, "oxygen_bond_angstrom": 2.705, "share_of_its_oxygens_on_Si": 0.44, "share_of_its_oxygens_on_Hf": 0.48}, "Dy": {"effective_coordination_number": 4.46, "oxygen_bond_angstrom": 2.203, "share_of_its_oxygens_on_Si": 0.35, "share_of_its_oxygens_on_Hf": 0.53}}, "Si_O_Si_bridges": 45, "oxygens_on_one_Si": 6, "O_O_bonds": 0}, "structure_from_the_learned_potentials": {"cell_angstrom": [10.5, 10.5, 30.0], "elements": "Si Si O O Si O Si O Si Si O O O O O O Si O O Si O O Si O O O O O Si O O O O Si O O Si Si O O Si O Si Si O O Si Si O O O O O O Si O O O O O O O Si O O Si O Si Si O O Si O O O Hf Hf O Hf Hf O Hf Hf O O O O O O Hf O O O O O O O O O Hf Hf O O O Hf Hf O O O Hf O O O O Hf O Hf O O Hf Hf O Hf Hf Hf Hf O O O O O Hf O Hf O O O O O Hf O O O Hf Dy Ba O O O Dy O O Ba O Ba O O Ba Dy O Dy O", "tags": "101011110001111000100001101100000001100111100011101010011100011000010001112212221112122122111221222121121112122221211122121121211122221121211122111111111111111111", "positions_angstrom": [[0.879, 2.596, 12.311], [3.743, 7.962, 6.423], [8.26, 7.065, 12.679], [6.683, 7.696, 8.318], [9.263, 8.356, 12.514], [1.295, 7.785, 9.784], [6.856, 10.209, 12.22], [2.665, 5.592, 9.445], [7.82, 4.75, 7.476], [2.595, 2.684, 7.753], [5.491, 1.182, 6.59], [5.995, 9.124, 13.103], [5.893, 6.353, 13.3], [3.845, 0.059, 13.441], [6.292, 10.01, 10.669], [7.615, 5.301, 8.995], [2.109, 6.927, 8.733], [10.08, 1.79, 8.589], [6.369, 6.697, 10.766], [6.416, 6.373, 9.203], [4.412, 10.348, 8.552], [3.906, 3.559, 8.072], [4.159, 0.345, 7.015], [8.403, 9.731, 12.479], [7.654, 4.686, 11.957], [9.396, 4.462, 7.313], [4.026, 2.779, 12.838], [4.148, 0.98, 10.92], [6.806, 7.455, 6.706], [1.114, 6.364, 7.601], [6.284, 1.548, 9.086], [2.072, 2.208, 9.189], [2.573, 7.153, 5.571], [4.028, 4.717, 9.193], [5.128, 5.672, 8.54], [0.109, 2.149, 10.931], [10.475, 8.738, 9.642], [6.64, 1.864, 7.52], [7.368, 5.939, 6.451], [1.833, 3.883, 11.835], [4.684, 9.314, 14.046], [5.838, 4.025, 19.052], [4.421, 6.328, 13.999], [9.496, 8.738, 6.778], [3.752, 9.564, 6.123], [1.523, 3.654, 7.079], [3.561, 1.265, 12.427], [0.702, 1.389, 9.64], [4.309, 4.21, 10.704], [0.493, 5.216, 5.383], [10.187, 3.155, 13.192], [6.892, 3.44, 7.243], [4.595, 5.868, 15.479], [9.544, 8.254, 8.34], [1.056, 6.641, 6.009], [9.669, 8.196, 10.917], [0.588, 10.253, 9.721], [1.917, 1.364, 12.525], [3.296, 7.754, 7.988], [2.926, 1.389, 6.862], [8.011, 1.134, 7.123], [3.77, 7.898, 13.947], [3.447, 4.102, 12.098], [10.473, 7.84, 5.826], [5.292, 7.533, 6.091], [9.605, 1.288, 7.095], [10.063, 10.273, 6.713], [5.276, 0.468, 9.83], [0.107, 3.94, 6.375], [7.954, 8.522, 6.236], [10.096, 2.412, 5.987], [7.008, 6.143, 12.176], [9.885, 1.534, 16.088], [8.671, 2.348, 20.88], [1.935, 4.088, 22.8], [8.655, 0.587, 24.182], [7.218, 2.391, 19.404], [4.654, 7.593, 22.606], [3.408, 0.59, 24.191], [6.069, 2.339, 23.081], [3.188, 5.867, 20.499], [2.054, 9.303, 19.161], [9.727, 0.048, 17.238], [9.906, 4.092, 22.596], [3.431, 2.323, 20.192], [9.905, 0.59, 22.599], [4.704, 2.343, 24.558], [5.869, 9.225, 20.958], [4.654, 0.593, 22.604], [0.822, 5.84, 23.081], [0.648, 4.399, 18.778], [0.636, 0.291, 18.776], [0.704, 2.337, 20.923], [9.903, 7.591, 22.596], [1.934, 7.591, 22.801], [8.4, 4.287, 19.312], [9.952, 2.342, 24.556], [7.512, 9.34, 24.605], [7.512, 5.835, 24.61], [7.194, 9.132, 19.332], [6.069, 9.34, 23.083], [5.792, 5.88, 20.908], [3.475, 4.55, 18.295], [2.262, 2.34, 24.617], [9.997, 7.731, 20.512], [9.915, 0.747, 20.464], [1.481, 6.248, 16.54], [2.263, 9.34, 24.616], [0.724, 9.4, 20.95], [3.407, 7.59, 24.193], [7.184, 0.589, 22.79], [4.654, 4.097, 22.606], [1.934, 0.59, 22.803], [0.731, 9.339, 16.538], [0.821, 2.339, 23.085], [6.149, 0.48, 19.142], [6.982, 5.791, 19.156], [5.852, 2.272, 20.973], [9.953, 9.336, 24.556], [8.658, 7.586, 24.182], [10.064, 3.977, 20.462], [7.511, 2.337, 24.604], [4.494, 0.611, 20.421], [4.42, 7.549, 20.407], [0.82, 9.339, 23.084], [2.02, 5.946, 18.451], [7.184, 4.09, 22.791], [3.336, 9.343, 20.717], [7.146, 3.841, 14.969], [4.206, 2.278, 16.345], [7.181, 7.587, 22.798], [3.407, 4.089, 24.192], [9.953, 5.837, 24.553], [8.657, 4.087, 24.18], [0.215, 5.855, 21.011], [7.942, 9.435, 17.397], [4.704, 5.84, 24.568], [3.562, 0.156, 18.504], [2.261, 5.84, 24.612], [4.272, 4.132, 20.324], [0.731, 7.661, 18.984], [8.742, 9.51, 20.509], [4.706, 9.342, 24.562], [6.067, 5.837, 23.089], [5.456, 4.028, 16.629], [9.143, 3.852, 16.718], [10.423, 8.176, 13.572], [6.726, 1.218, 12.684], [7.075, 5.624, 17.208], [7.879, 2.928, 13.363], [3.499, 5.431, 12.994], [5.133, 9.505, 15.551], [7.052, 7.578, 15.789], [8.345, 7.227, 19.528], [9.925, 5.108, 10.791], [6.826, 2.35, 17.367], [5.877, 7.614, 18.88], [2.126, 2.332, 17.806], [1.413, 7.9, 15.284], [3.224, 7.702, 18.66], [5.332, 0.693, 17.038], [8.823, 1.173, 18.754]]}, "structure_after_r2SCAN": {"cell_angstrom": [10.5, 10.5, 30.0], "elements": "Si Si O O Si O Si O Si Si O O O O O O Si O O Si O O Si O O O O O Si O O O O Si O O Si Si O O Si O Si Si O O Si Si O O O O O O Si O O O O O O O Si O O Si O Si Si O O Si O O O Hf Hf O Hf Hf O Hf Hf O O O O O O Hf O O O O O O O O O Hf Hf O O O Hf Hf O O O Hf O O O O Hf O Hf O O Hf Hf O Hf Hf Hf Hf O O O O O Hf O Hf O O O O O Hf O O O Hf Dy Ba O O O Dy O O Ba O Ba O O Ba Dy O Dy O", "tags": "101011110001111000100001101100000001100111100011101010011100011000010001112212221112122122111221222121121112122221211122121121211122221121211122111111111111111111", "positions_angstrom": [[0.937, 2.597, 12.271], [3.743, 7.962, 6.423], [8.181, 7.176, 12.653], [6.683, 7.696, 8.318], [9.208, 8.428, 12.45], [1.267, 7.763, 9.794], [6.844, 10.269, 12.273], [2.68, 5.604, 9.448], [7.82, 4.75, 7.476], [2.595, 2.684, 7.753], [5.491, 1.182, 6.59], [6.017, 9.146, 13.136], [5.849, 6.354, 13.245], [3.864, 0.082, 13.382], [6.293, 10.051, 10.711], [7.615, 5.301, 8.995], [2.109, 6.927, 8.733], [10.08, 1.79, 8.589], [6.358, 6.658, 10.769], [6.416, 6.373, 9.203], [4.412, 10.348, 8.552], [3.906, 3.559, 8.072], [4.159, 0.345, 7.015], [8.412, 9.824, 12.552], [7.801, 4.714, 12.062], [9.396, 4.462, 7.313], [4.073, 2.822, 12.836], [4.149, 1.032, 10.894], [6.806, 7.455, 6.706], [1.114, 6.364, 7.601], [6.284, 1.548, 9.086], [2.072, 2.208, 9.189], [2.573, 7.153, 5.571], [4.028, 4.717, 9.193], [5.128, 5.672, 8.54], [0.124, 2.02, 10.981], [10.479, 8.754, 9.616], [6.64, 1.864, 7.52], [7.368, 5.939, 6.451], [1.914, 3.832, 11.708], [4.66, 9.339, 14.012], [5.876, 4.301, 18.832], [4.374, 6.39, 13.917], [9.496, 8.738, 6.778], [3.752, 9.564, 6.123], [1.523, 3.654, 7.079], [3.603, 1.319, 12.419], [0.705, 1.381, 9.636], [4.37, 4.214, 10.683], [0.493, 5.216, 5.383], [10.355, 3.304, 13.189], [6.892, 3.44, 7.243], [4.514, 5.965, 15.403], [9.544, 8.254, 8.34], [1.056, 6.641, 6.009], [9.572, 8.346, 10.854], [0.653, 10.239, 9.628], [1.968, 1.389, 12.567], [3.296, 7.754, 7.988], [2.926, 1.389, 6.862], [8.011, 1.134, 7.123], [3.737, 7.958, 13.82], [3.494, 4.118, 12.063], [10.473, 7.84, 5.826], [5.292, 7.533, 6.091], [9.605, 1.288, 7.095], [10.063, 10.273, 6.713], [5.279, 0.484, 9.84], [0.107, 3.94, 6.375], [7.954, 8.522, 6.236], [10.096, 2.412, 5.987], [7.014, 6.097, 12.182], [9.198, 1.683, 15.395], [8.709, 2.546, 20.642], [1.988, 4.37, 22.564], [8.708, 0.869, 23.946], [7.256, 2.691, 19.2], [4.706, 7.875, 22.37], [3.461, 0.871, 23.955], [6.122, 2.621, 22.845], [3.214, 6.139, 20.297], [2.094, 9.572, 18.995], [9.484, 0.409, 16.848], [9.958, 4.374, 22.359], [3.478, 2.592, 19.983], [9.957, 0.872, 22.363], [4.757, 2.625, 24.322], [5.91, 9.474, 20.726], [4.707, 0.875, 22.367], [0.874, 6.121, 22.845], [0.666, 4.655, 18.541], [0.65, 0.432, 18.35], [0.769, 2.607, 20.644], [9.956, 7.873, 22.36], [1.987, 7.873, 22.565], [8.422, 4.59, 19.17], [10.005, 2.624, 24.319], [7.565, 9.622, 24.369], [7.564, 6.117, 24.374], [7.184, 9.373, 19.152], [6.122, 9.621, 22.847], [5.818, 6.152, 20.681], [3.491, 4.809, 18.115], [2.314, 2.622, 24.381], [10.037, 8.02, 20.27], [10.016, 1.038, 20.149], [1.438, 6.507, 16.353], [2.315, 9.622, 24.38], [0.766, 9.703, 20.692], [3.459, 7.872, 23.957], [7.236, 0.871, 22.554], [4.707, 4.379, 22.37], [1.987, 0.872, 22.567], [0.205, 9.548, 15.982], [0.874, 2.621, 22.849], [6.233, 0.766, 18.993], [7.01, 6.065, 18.964], [5.877, 2.59, 20.748], [10.006, 9.618, 24.32], [8.71, 7.868, 23.946], [10.108, 4.244, 20.247], [7.563, 2.619, 24.368], [4.549, 0.893, 20.236], [4.437, 7.81, 20.204], [0.873, 9.621, 22.848], [2.044, 6.197, 18.272], [7.237, 4.372, 22.555], [3.388, 9.615, 20.539], [7.134, 4.038, 14.853], [4.243, 2.441, 16.172], [7.233, 7.869, 22.562], [3.459, 4.371, 23.956], [10.006, 6.119, 24.316], [8.71, 4.369, 23.944], [0.26, 6.139, 20.743], [7.771, 9.863, 17.18], [4.756, 6.122, 24.331], [3.629, 0.408, 18.327], [2.314, 6.122, 24.376], [4.329, 4.4, 20.139], [0.763, 7.941, 18.741], [8.811, 9.857, 20.144], [4.758, 9.624, 24.326], [6.12, 6.119, 22.853], [5.485, 4.2, 16.489], [9.156, 4.123, 16.627], [10.491, 8.015, 13.298], [6.67, 1.26, 12.751], [7.169, 5.828, 17.021], [8.074, 2.729, 13.654], [3.44, 5.485, 12.909], [5.024, 9.562, 15.529], [7.044, 7.797, 15.698], [8.365, 7.53, 19.311], [10.205, 5.497, 11.63], [6.841, 2.55, 17.198], [5.893, 7.854, 18.629], [2.201, 2.586, 17.699], [1.343, 8.132, 15.096], [3.242, 7.978, 18.451], [5.383, 0.863, 16.884], [9.109, 1.794, 18.353]]}, "notes_on_the_results": {"known_limit": "Where our DFT code holds a lanthanide's 4f shell in the core, it uses pslibrary's PAW files with an added f projector. That projector was set by agreement with VASP, so a repeat in VASP isn't wholly independent. "}, "run_times": ["melt and quench of 2 cells with the learned potential PET-MAD, 64 runs (162 atoms): 2,044 to 5,319 s each on 4 vCPUs (AMD EPYC, Intel Xeon).", "r²SCAN relaxation in our DFT code, 128 runs (162 atoms): 120 to 1,355 s each on 16 vCPUs (AMD EPYC, Intel Xeon).", "HSE06 single point in our DFT code, 4 runs (162 atoms): 487 to 841 s each on 16 vCPUs (AMD EPYC)."]}